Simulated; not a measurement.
{"formula": "C4H8MnN2O6", "space_group": "C2/c", "property": "band gap", "method": {"name": "HSE06, without phonons or spin–orbit coupling", "program": "dft", "known_error": "We have no test on such salts of divalent manganese, and in our tests on ten ionic halides without moments, to which it gave 4 to 6 eV, HSE06 was 1.1 to 2.6 eV narrower than the measured band gap."}, "notes": ["Excitations within a partly filled d shell can absorb light far below this gap.", "Coordinates of k are in the reciprocal axes of the conventional cell.", "The remaining notes are on the crystal's structure and ground state.", "r²SCAN+U+rVV10 can choose the wrong magnetic order, or give one to a crystal that really has none."], "caution": "The crystal's structure or ground state is in some doubt; see the notes after the results.", "structure": {"cell": {"a": 12.72, "b": 8.755, "c": 8.089, "beta": 115}, "sites": [["N", "8f", 0.0704, 0.2085, 0.3978], ["H", "4e", 0, 0.4031, 0.25], ["H", "4e", 0, 0.6897, 0.25], ["H", "8f", 0.076, 0.0917, 0.3972], ["H", "8f", 0.1215, 0.2693, 0.512], ["H", "8f", 0.2476, 0.0671, 0.6738], ["Mn", "4c", 0.25, 0.25, 0], ["C", "4e", 0, 0.279, 0.25], ["C", "4e", 0, 0.8156, 0.25], ["C", "8f", 0.2092, 0.4928, 0.7062], ["O", "8f", 0.09, 0.1176, 0.86], ["O", "8f", 0.1639, 0.4461, 0.0517], ["O", "8f", 0.2078, 0.3513, 0.7343]], "relaxed_in": "r²SCAN+U+rVV10 (U = 1.7 eV on Mn)", "starting_structure": "a measured one from the Crystallography Open Database"}, "values": {"band_gap_eV": 4.82, "gap_type": "indirect", "valence_top_at": "zone-boundary point k = (1, 0, −0.5)", "conduction_bottom_at": "zone-boundary point k = (0.5, 0.5, −0.5)", "least_direct_gap_eV": 4.89, "least_direct_gap_at": "zone-boundary point k = (0, 0, 0.5)", "sizes_of_the_largest_moments_within_atomic_spheres_μB": {"Mn": 4.29}}, "ground_state": {"method": "r²SCAN+U+rVV10", "program": "dft", "energy_above_hull_meV_per_atom": 125, "band_gap_eV": 3.61, "magnetic_order": "antiferromagnetic"}, "notes_on_the_results": {"notes": ["The remaining notes are on the crystal's structure and ground state.", "Its volume ends 6% smaller than in the measured structure from which it began.", "In rougher runs, whose k-points may differ, another magnetic order has nearly the lowest one's energy, and a gap in r²SCAN+U+rVV10 that is about 0.3 eV narrower."]}, "run_times": {"this_property": ["HSE06 single point with band energies (42 atoms, 18 k-points, bands at 5 k-points, spin-polarised): 71 s on 16 vCPUs (AMD EPYC)."]}}